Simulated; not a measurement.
{"formula": "CrTiS4", "space_group": "C2/m", "property": "one free layer's structure and bands, and the energy to peel it off the crystal", "method": {"name": "r²SCAN+rVV10", "program": "dft", "known_error": "Layers with moments or a Hubbard U are all but untested against measurement, and in our tests of r²SCAN+rVV10 on others its exfoliation energies lay within the wide scatter of measurements for three crystals and 35% under the one measurement for a fourth, and of gapless layers only graphene has been compared, whose work function it put 0.3 eV too low."}, "notes": ["The layer's values leave out spin–orbit coupling.", "The free layer keeps the order of spins that it has within the crystal, and no other was tried.", "r²SCAN can give a metal moments that the real one lacks, so the layer's may be false, and so may the bands that it has with them.", "The shortest contact between the crystal's layers is S–S.", "The layer was relaxed with about 14 Å of vacuum between its images, keeping its symmetry, and wasn't tested for distortions or unstable vibrations. Its cell is converged to about 0.3% by its stress, with any steps made between relaxations in fixed cells.", "The space group and the ground state are the bulk crystal's, as are the sizes of the errors in the later notes, though their warnings about the method hold for the layer too.", "The remaining notes are on the crystal's structure and ground state.", "Without a U, r²SCAN+rVV10 can turn an insulating sulfide or selenide with moments into a metal, as r²SCAN did GaV₄S₈ in our tests, though most such metals had no gap in HSE06 either.", "r²SCAN+rVV10 can give a metal moments that are too large, or that the real one lacks, and can choose the wrong order."], "caution": "Some of these results are doubtful; see the notes after them.", "structure": {"free_layer": {"layer_group_in_its_standard_setting": "p2/m11", "cell": {"a": 3.362, "b": 5.675, "gamma": 90.0}, "columns": ["element", "x", "y", "height_Å", "moment_within_its_sphere_μB"], "atoms": [["Cr", 0.0, 0.0, 0.0, 2.35], ["Ti", 0.5, 0.5, 0.0, 0.07], ["S", 0.0, 0.669, -1.437, -0.1], ["S", 0.5, 0.1584, -1.402, -0.11], ["S", 0.5, 0.8416, 1.402, -0.11], ["S", 0.0, 0.331, 1.437, -0.1]], "relaxed_in": "r²SCAN+rVV10"}, "bulk_crystal": {"cell": {"a": 12.644, "b": 3.39, "c": 5.726, "beta": 117.01}, "sites": [["Cr", "2a", 0, 0, 0], ["Ti", "2d", 0, 0.5, 0.5], ["S", "4i", 0.1257, 0, 0.4578], ["S", "4i", 0.3772, 0, 0.0357]], "relaxed_in": "r²SCAN+rVV10", "starting_structure": "a calculated one from the Open Quantum Materials Database"}}, "values": {"exfoliation_energy_meV_per_Å2": 22.3, "exfoliation_energy_meV_per_atom": 72, "exfoliation_energy_from_a_better_stacking_meV_per_Å2": 22.9, "layer_band_gap_eV": 0.0, "layer_states_at_fermi_level_per_eV_per_atom": 0.32, "layer_work_function_eV": 6.43, "layer_magnetic_order": "ferromagnetic", "layer_net_moment_μB_per_formula_unit": 2.17, "layer_thickness_between_outermost_nuclei_Å": 2.87, "layer_strain_when_freed_percent": {"least": -0.9, "greatest": -0.8}, "layer_spacing_in_the_crystal_Å": 5.63, "shortest_contact_between_layers_Å": 3.39}, "ground_state": {"method": "r²SCAN+rVV10", "program": "dft", "energy_above_hull_meV_per_atom": 80, "magnetic_order": "ferromagnetic"}, "notes_on_the_results": {"notes": ["By an estimate from runs of rigid layers, the crystal would gain 0.6 meV/Å² by sliding its layers to another stacking."]}, "run_times": {"this_property": ["r²SCAN+rVV10 single point, 11 runs (6 atoms, spin-polarised): from 7 s (170 k-points, cell with vacuum) to 41 s (1,920 k-points) on 16 vCPUs, summing to 5.3 min.", "r²SCAN+rVV10 relaxation in a fixed cell, 4 runs (6 atoms, 160 k-points, spin-polarised, cell with vacuum, 4 steps): 12 to 21 s each on 16 vCPUs, summing to 64 s.", "r²SCAN+rVV10 single point with band energies (6 atoms, 170 k-points, bands at 212 k-points, spin-polarised, cell with vacuum): 22 s on 16 vCPUs (AMD EPYC).", "Together these used 1.8 vCPU-hours."]}}